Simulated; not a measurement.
{"formula": "TlLa(SO4)2", "space_group": "R-3m", "property": "spin–orbit splittings at the band edges", "method": {"name": "r²SCAN with spin–orbit coupling", "program": "dft", "known_error": "In our tests on 11 semiconductors with no atom heavier than tellurium, r²SCAN's split-off energies were typically 5% under the measured ones (in Carrier and Wei, arXiv:cond-mat/0403409), while its gaps are usually too narrow, and its spin splittings have had only one test against measurement (Sakano et al., arXiv:1205.3005)."}, "notes": ["The bands, and so the gap, were made self-consistent with spin–orbit coupling, with no atom moved.", "The crystal has an inversion, which with time reversal keeps every level twofold, so no band's spins are split.", "The remaining notes are on the crystal's structure and ground state.", "The gap in r²SCAN is typically 20 to 30% too narrow, by our tests."], "caution": "The crystal's structure or ground state is in some doubt; see the notes after the results.", "values": {"r²SCAN_gap_without_the_coupling_eV": 5.0, "r²SCAN_gap_with_the_coupling_eV": 4.93, "valence_top_at": "Γ", "conduction_bottom_at": "Γ", "valence_spin_splitting_meV": 0, "valence_spin_splitting_coefficient_α_eV_Å": 0, "conduction_spin_splitting_meV": 0, "conduction_spin_splitting_coefficient_α_eV_Å": 0}, "structure": {"cell": {"a": 5.288, "c": 21.415}, "sites": [["Tl", "3a", 0, 0, 0], ["La", "3b", 0, 0, 0.5], ["S", "6c", 0, 0, 0.2324], ["O", "6c", 0, 0, 0.1627], ["O", "18h", 0.1527, 0.8473, 0.2549]], "relaxed_in": "r²SCAN", "starting_structure": "a calculated one, made by putting other elements into a structure from the Materials Project or the Crystallography Open Database and relaxing it with the learned potential PET-OMat"}, "ground_state": {"method": "r²SCAN", "program": "dft", "energy_above_hull_meV_per_atom": 6, "magnetic_order": "none"}, "notes_on_the_results": {"notes": ["Without the coupling, neither edge is a threefold level that lies clear of the other bands, so no split-off energy is given.", "The remaining notes are on the crystal's structure and ground state.", "The crystal lies 6 meV per atom above another structure of this formula, one built by analogy with a form of TlBiS₂O₈, in space group C2/c."]}, "run_times": {"this_property": ["r²SCAN+SOC single point with band energies (12 atoms, 108 k-points, with a search for the band edges over many further k-points): 5 s on 16 vCPUs (AMD EPYC)."]}}